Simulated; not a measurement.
{"formula": "YSeF", "space_group": "P2_1/m", "property": "phonon spectrum", "method": {"name": "harmonic phonons by finite displacements in r²SCAN", "program": "The DFT code for the forces and phonopy 4.13 for the interpolation, with our own scripts for the force constants and sums", "known_error": "In our tests of r²SCAN on insulators without moments, the highest optical frequency at Γ, without any longitudinal shift, was typically 1.3% from the measured one (91 crystals) and the entropy at 298 K 1.2% (62), with nine in ten within about 6 and 4%, but one soft polar mode was 30% too low."}, "notes": ["The force constants are from frozen waves at 8 distinct wavevectors, on a superlattice that is at least 8 Å across.", "The LO–TO splitting is from Born charges and ε∞ found by perturbation theory with r²SCAN.", "On a superlattice under 10 Å across the displacements may be off by 5% or more, since it has few of the long waves on which they rest.", "The sums over the modes are given whether or not the crystal survives to each temperature, and leave out anharmonicity and thermal expansion.", "An instability between the calculated wavevectors could be missed, as could a weak one to a uniform strain.", "The Debye temperature is that of a Debye spectrum with the same mean frequency, and can lie far from the usual one, which rests on the sound waves.", "The dispersion's lines are in the reciprocal axes of the conventional cell, and run from Γ up to the wave that doubles the primitive cell. A point with * is interpolated, which is least sure for the lowest branches, and can make a real mode imaginary. At ζ = 0 the longitudinal modes have their shift for that direction. On a superlattice under 10 Å across, a low mode with * can be off by half or more, as one was in our test of HfVGe.", "Wavevectors q are in the reciprocal axes of the conventional cell.", "The remaining notes are on the crystal's structure and ground state.", "The gap in r²SCAN is typically 20 to 30% too narrow, by our tests."], "structure": {"cell": {"a": 9.982, "b": 4.086, "c": 13.033, "beta": 104.73}, "sites": [["Y", "2e", 0.0389, 0.25, 0.3799], ["Y", "2e", 0.377, 0.25, 0.8864], ["Y", "2e", 0.5443, 0.25, 0.3726], ["Y", "2e", 0.8831, 0.25, 0.8609], ["Se", "2e", 0.1602, 0.25, 0.9885], ["Se", "2e", 0.3289, 0.25, 0.4819], ["Se", "2e", 0.5868, 0.25, 0.7708], ["Se", "2e", 0.7579, 0.25, 0.2642], ["F", "2e", 0.0859, 0.25, 0.2062], ["F", "2e", 0.5503, 0.25, 0.0444], ["F", "2e", 0.9128, 0.25, 0.6935], ["F", "2e", 1.0189, 0.25, 0.5501]], "relaxed_in": "r²SCAN", "starting_structure": "a calculated one from the Materials Project"}, "values": {"has_imaginary_modes": false, "highest_frequency_cm-1": 485, "optical_frequencies_at_gamma_cm-1": [41, 56, 57, 60, 62, 63, 65, 67, 78, 79, 80, 84, 89, 92, 96, 100, 109, 116, 120, 122, 123, 125, 125, 129, 129, 131, 135, 149, 151, 151, 154, 155, 156, 156, 159, 166, 170, 173, 173, 180, 184, 187, 187, 194, 196, 198, 198, 212, 220, 230, 231, 238, 242, 251, 256, 257, 279, 314, 327, 338, 342, 361, 366, 434, 452, 453, 466, 468, 470], "frequencies_at_zone_boundary_cm-1": {"q = (1/2, 0, 0)": [28, 31, 36, 38, 50, 51, 56, 60, 65, 69, 76, 78, 84, 89, 90, 92, 92, 95, 100, 103, 112, 120, 123, 123, 124, 125, 129, 129, 130, 137, 145, 149, 150, 151, 155, 156, 157, 163, 165, 169, 170, 175, 183, 184, 185, 192, 193, 198, 202, 209, 215, 218, 226, 238, 241, 256, 257, 259, 272, 301, 314, 327, 343, 350, 356, 366, 434, 452, 453, 466, 468, 471], "q = (0, 0, 1/2)": [34, 36, 36, 36, 48, 50, 50, 58, 60, 62, 67, 74, 82, 82, 83, 84, 91, 97, 100, 108, 111, 114, 122, 123, 125, 127, 131, 132, 134, 146, 148, 151, 154, 155, 156, 157, 161, 163, 166, 167, 174, 176, 178, 184, 185, 189, 192, 198, 199, 208, 214, 223, 227, 237, 240, 251, 254, 256, 257, 314, 324, 330, 331, 350, 366, 381, 434, 452, 452, 467, 468, 469], "q = (1/2, 0, 1/2)": [37, 38, 39, 44, 46, 48, 49, 53, 63, 67, 78, 79, 80, 87, 88, 88, 89, 97, 109, 113, 116, 120, 122, 123, 125, 125, 127, 132, 132, 135, 136, 145, 148, 151, 155, 156, 165, 167, 169, 170, 173, 177, 180, 182, 184, 186, 189, 194, 205, 212, 216, 216, 224, 236, 243, 255, 256, 257, 269, 314, 315, 328, 339, 346, 363, 366, 434, 452, 452, 466, 468, 471], "q = (0, 1/2, 0)": [61, 61, 70, 70, 80, 80, 92, 92, 106, 106, 106, 106, 111, 111, 114, 114, 124, 124, 131, 131, 133, 133, 137, 137, 138, 138, 142, 142, 144, 144, 152, 152, 161, 161, 163, 163, 164, 164, 174, 174, 179, 179, 183, 183, 187, 187, 192, 192, 209, 209, 214, 214, 221, 221, 227, 227, 230, 230, 249, 249, 283, 283, 350, 350, 397, 397, 440, 440, 446, 446, 480, 480], "q = (0, 1/2, 1/2)": [62, 62, 69, 69, 81, 81, 93, 93, 104, 104, 106, 106, 108, 108, 115, 115, 124, 124, 129, 129, 133, 133, 135, 135, 140, 140, 145, 145, 150, 150, 150, 150, 159, 159, 163, 163, 166, 166, 174, 174, 178, 178, 185, 185, 187, 187, 193, 193, 203, 203, 219, 219, 220, 220, 226, 226, 231, 231, 250, 250, 283, 283, 350, 350, 397, 397, 440, 440, 446, 446, 480, 480], "q = (1/2, 1/2, 1/2)": [70, 70, 79, 79, 89, 89, 91, 91, 95, 95, 106, 106, 107, 107, 115, 115, 125, 125, 128, 128, 135, 135, 138, 138, 140, 140, 144, 144, 149, 149, 152, 152, 155, 155, 158, 158, 163, 163, 173, 173, 175, 175, 184, 184, 191, 191, 195, 195, 209, 209, 218, 218, 221, 221, 227, 227, 231, 231, 250, 250, 283, 283, 350, 350, 397, 397, 440, 440, 446, 446, 479, 479], "q = (1/2, 1/2, 0)": [70, 70, 78, 78, 87, 87, 92, 92, 98, 98, 106, 106, 108, 108, 116, 116, 124, 124, 127, 127, 134, 134, 138, 138, 141, 141, 146, 146, 147, 147, 152, 152, 156, 156, 159, 159, 163, 163, 172, 172, 174, 174, 183, 183, 187, 187, 196, 196, 215, 215, 217, 217, 221, 221, 226, 226, 230, 230, 249, 249, 283, 283, 350, 350, 397, 397, 440, 440, 446, 446, 479, 479]}, "dispersion_cm-1": {"(ζ, 0, 0)": {"ζ = 0": [0, 0, 0, 41, 56, 57, 60, 62, 63, 65, 67, 78, 79, 79, 85, 89, 92, 96, 100, 109, 116, 120, 122, 123, 125, 125, 129, 129, 131, 135, 149, 151, 152, 154, 155, 156, 156, 159, 167, 170, 173, 174, 180, 184, 187, 194, 195, 196, 198, 212, 220, 221, 231, 238, 242, 246, 256, 257, 278, 302, 314, 327, 342, 343, 363, 366, 434, 452, 453, 466, 468, 470], "ζ = 1/4*": [16, 19, 38, 43, 49, 55, 56, 59, 60, 65, 71, 77, 78, 85, 89, 90, 95, 96, 100, 112, 117, 120, 121, 122, 123, 125, 128, 129, 130, 133, 146, 149, 150, 151, 155, 156, 158, 165, 166, 170, 171, 175, 181, 185, 186, 192, 194, 198, 201, 211, 215, 221, 228, 238, 241, 253, 256, 257, 276, 302, 314, 327, 342, 346, 361, 366, 434, 452, 453, 466, 468, 471], "ζ = 1/2": [28, 31, 36, 38, 50, 51, 56, 60, 65, 69, 76, 78, 84, 89, 90, 92, 92, 95, 100, 103, 112, 120, 123, 123, 124, 125, 129, 129, 130, 137, 145, 149, 150, 151, 155, 156, 157, 163, 165, 169, 170, 175, 183, 184, 185, 192, 193, 198, 202, 209, 215, 218, 226, 238, 241, 256, 257, 259, 272, 301, 314, 327, 343, 350, 356, 366, 434, 452, 453, 466, 468, 471]}, "(0, ζ, 0)": {"ζ = 0": [0, 0, 0, 41, 56, 57, 60, 62, 63, 65, 67, 79, 79, 80, 85, 89, 92, 96, 100, 109, 116, 120, 122, 123, 125, 129, 129, 129, 132, 135, 149, 151, 151, 154, 156, 156, 159, 166, 170, 170, 173, 173, 180, 187, 187, 194, 196, 198, 198, 205, 212, 220, 230, 231, 238, 242, 251, 257, 279, 285, 327, 338, 342, 357, 361, 366, 434, 453, 455, 466, 468, 470], "ζ = 1/4*": [37, 48, 62, 62, 66, 74, 75, 78, 84, 85, 91, 94, 97, 100, 103, 104, 112, 115, 116, 118, 122, 124, 124, 132, 134, 134, 142, 147, 151, 153, 153, 158, 159, 160, 164, 165, 167, 170, 172, 179, 180, 183, 184, 187, 188, 193, 194, 197, 198, 198, 204, 208, 214, 215, 223, 231, 231, 248, 260, 263, 302, 315, 342, 366, 367, 410, 413, 439, 441, 465, 475, 482], "ζ = 1/2": [61, 61, 70, 70, 80, 80, 92, 92, 106, 106, 106, 106, 111, 111, 114, 114, 124, 124, 131, 131, 133, 133, 137, 137, 138, 138, 142, 142, 144, 144, 152, 152, 161, 161, 163, 163, 164, 164, 174, 174, 179, 179, 183, 183, 187, 187, 192, 192, 209, 209, 214, 214, 221, 221, 227, 227, 230, 230, 249, 249, 283, 283, 350, 350, 397, 397, 440, 440, 446, 446, 480, 480]}, "(0, 0, ζ)": {"ζ = 0": [0, 0, 0, 41, 56, 57, 60, 62, 63, 65, 67, 78, 79, 81, 85, 89, 92, 96, 100, 109, 117, 120, 122, 123, 125, 125, 129, 129, 131, 136, 149, 151, 151, 154, 155, 156, 159, 160, 170, 172, 173, 177, 180, 184, 187, 194, 196, 197, 198, 212, 217, 220, 231, 231, 238, 242, 256, 257, 258, 314, 318, 327, 342, 351, 366, 377, 434, 452, 453, 466, 468, 470], "ζ = 1/4*": [18, 19, 31, 43, 49, 50, 52, 58, 65, 66, 71, 76, 80, 82, 86, 88, 89, 99, 99, 104, 111, 121, 122, 123, 125, 127, 128, 131, 135, 142, 149, 150, 151, 155, 156, 156, 159, 161, 166, 171, 174, 178, 181, 185, 185, 191, 194, 197, 200, 207, 218, 220, 228, 237, 238, 245, 256, 257, 257, 314, 320, 327, 338, 351, 366, 379, 434, 452, 453, 466, 468, 470], "ζ = 1/2": [34, 36, 36, 36, 48, 50, 50, 58, 60, 62, 67, 74, 82, 82, 83, 84, 91, 97, 100, 108, 111, 114, 122, 123, 125, 127, 131, 132, 134, 146, 148, 151, 154, 155, 156, 157, 161, 163, 166, 167, 174, 176, 178, 184, 185, 189, 192, 198, 199, 208, 214, 223, 227, 237, 240, 251, 254, 256, 257, 314, 324, 330, 331, 350, 366, 381, 434, 452, 452, 467, 468, 469]}}, "density_of_states": {"bin_width_cm-1": 25, "percent_of_modes": [0, 2, 7, 9, 11, 12, 14, 11, 8, 5, 3, 2, 1, 2, 2, 1, 1, 3, 3, 2]}, "mean_frequency_cm-1": 191, "mean_frequency_by_element_cm-1": {"Y": 156, "Se": 138, "F": 278}, "debye_temperature_of_the_mean_frequency_K": 366, "widest_gap_cm-1": 0, "zero_point_energy_meV_per_atom": 35.4, "vibrational_free_energy_meV_per_atom": {"50 K": 35, "100 K": 31, "200 K": 13, "298 K": -15, "600 K": -144, "1000 K": -375}, "vibrational_entropy_J_per_K_mol_atoms": {"50 K": 3.3, "100 K": 10.8, "200 K": 23.3, "298 K": 32.1, "600 K": 48.7, "1000 K": 61.3}, "isochoric_heat_capacity_J_per_K_mol_atoms": {"50 K": 6.8, "100 K": 14.8, "200 K": 20.9, "298 K": 22.9, "600 K": 24.4, "1000 K": 24.7}, "isochoric_specific_heat_at_298_K_J_per_g_K": 0.367, "mean_on_site_force_constant_N_per_m": {"Y": 152, "Se": 100, "F": 106}, "rms_displacement_along_one_axis_at_298_K_Å": {"Y": 0.092, "Se": 0.097, "F": 0.125}, "rms_displacement_along_one_axis_at_0_K_Å": {"Y": 0.04, "Se": 0.043, "F": 0.067}, "rms_displacement_by_axis_at_298_K_Å": {"Y": {"a": 0.097, "b": 0.084, "c": 0.094}, "Se": {"a": 0.089, "b": 0.101, "c": 0.1}, "F": {"a": 0.156, "b": 0.091, "c": 0.115}}}, "ground_state": {"method": "r²SCAN", "program": "dft", "energy_above_hull_meV_per_atom": 12, "magnetic_order": "none"}, "notes_on_the_results": {"notes": ["The optical frequencies at Γ are without the shift of the longitudinal modes, which takes none above the highest.", "The zone's boundary is listed only where a wave doubles the cell. The softest mode there has 52% of its kinetic energy on Se and 43% on Y, and moves the atoms mostly along b.", "The spectrum has no gap wider than 6 cm⁻¹."]}, "run_times": {"this_property": ["r²SCAN single point, 193 runs: from 14 s (24 atoms, 48 k-points) to 59 s (48 atoms, 24 k-points) on 16 vCPUs (AMD EPYC), summing to 1.7 h.", "r²SCAN DFPT permittivity and Born charges with their ground state (24 atoms, 36 k-points, further k-points of its own for the field's response): 75 s on 16 vCPUs (AMD EPYC).", "phonopy, phonon spectrum and thermal properties from given force constants (24 atoms): 7 s on 4 vCPUs (AMD EPYC).", "phonopy, phonon density of states from given force constants (24 atoms): 3 s on 4 vCPUs (AMD EPYC).", "phonopy, phonon dispersion from given force constants (24 atoms): 2 s on 4 vCPUs (AMD EPYC).", "Together these used 28 vCPU-hours."]}}